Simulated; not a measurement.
{"formula": "Cs2TcI6", "space_group": "Fm-3m", "property": "magnetic ordering temperature, exchange couplings and magnons", "method": {"name": "r²SCAN+rVV10 fit to collinear orders' energies, with a classical Monte Carlo", "program": "The DFT code and UppASD 6.0.2", "known_error": "On insulators in our tests, it came within a quarter of the measured ordering temperature for 8 of 17, and was mostly too high."}, "notes": ["The couplings are from the energies of collinear orders, with the relaxed crystal held. 8 runs were made, in cells of up to 36 atoms. The k-meshes have 9 to 18 points.", "The Curie–Weiss temperature is much rougher than an ordering temperature, and can have the wrong sign where couplings compete.", "A coupling's neighbours are the number of such pairs that an atom of its first site has, on average.", "With the same couplings, quantum spins S would have mean-field and Curie–Weiss temperatures (S + 1)/S times as large as these classical ones.", "The values leave out spin–orbit coupling.", "The remaining notes are on the crystal's structure and ground state.", "Without a U, the gap in r²SCAN+rVV10 of a compound with moments on an open d shell can be several times too narrow.", "With spin–orbit coupling a gap in r²SCAN+rVV10 is usually too narrow, so it needn't be nearer the real one than the gap without.", "r²SCAN+rVV10 can choose the wrong magnetic order, or give one to a crystal that really has none."], "caution": "Some of these results are doubtful; see the notes after them.", "structure": {"cell": {"a": 11.39}, "sites": [["Cs", "8c", 0.25, 0.25, 0.25], ["Tc", "4a", 0, 0, 0], ["I", "24e", 0.241, 0, 0]], "relaxed_in": "r²SCAN+rVV10", "starting_structure": "a calculated one from the Materials Project"}, "values": {"neel_temperature_K": null, "mean_field_temperature_K": 24, "curie_weiss_temperature_K": -71, "model_keeps_the_order": true, "magnon_bandwidth_meV": 8.2, "fastest_magnon_speed_km_per_s": 7.1, "mean_spins_with_what_they_induce_μB": {"Tc": 3.0}, "chief_couplings": [{"pair": "Tc–Tc", "distance_Å": 8.05, "neighbours": 12, "spins": "67% opposed", "J_meV": -1.53}]}, "ground_state": {"method": "r²SCAN+rVV10", "program": "dft", "energy_above_hull_meV_per_atom": 0, "magnetic_order": "antiferromagnetic"}, "notes_on_the_results": {"notes": ["They are fitted to E = −Σ J e·e over pairs of unit vectors, so a positive J favours parallel spins. There is 1 coupling, out to 8.1 Å, which takes in those of longer bonds. The fit misses the energies by 0.22 meV per spin, where those energies span 12 meV per spin. So large a misfit could hide weak couplings that matter, so the results are rough.", "All of one atom's couplings add up to: Tc +6.13 meV. In such a sum each counts as positive where it favours this order. In the model, parallel spins lie 12 meV per spin above this order, with the structure held.", "In the model this order is stable against every small turn, so no spiral, canting or other order lies lower.", "In a classical Monte Carlo (UppASD) it orders at 7.8 K, against 24 K in mean field. In two directions or three the order has next to no stiffness against a slow twist, since its couplings are weak there, or cancel. The Monte Carlo's figure then rests on what little holds the order together, and on the shape of the sample that was simulated, so it isn't given as a value. Whether and where the real crystal orders would also depend on quantum fluctuations and on the anisotropy, which is left out.", "The magnons are from linear spin-wave theory without anisotropy. The long waves' speed in the slowest direction couldn't be settled.", "The remaining notes are on the crystal's structure and ground state.", "The ground state's band edges weren't searched for again with spin–orbit coupling, so its gap with that may be too wide."]}, "run_times": {"this_property": ["r²SCAN+rVV10 single point, 4 runs (18 atoms, spin-polarised): from 32 s (16 k-points) to 75 s (18 k-points) on 4 vCPUs (Intel Xeon), summing to 3.0 min.", "r²SCAN+rVV10 single point, 4 runs (36 atoms, 9 k-points, spin-polarised): 17 to 34 s each on 16 vCPUs (Intel Xeon), summing to 1.7 min.", "UppASD, classical Heisenberg Monte Carlo temperature scan with the model's ground state and spin waves (2 spins and 12 couplings per cell, supercells of some thousands of spins): 19 s on 16 vCPUs (AMD EPYC).", "Together these used 44 vCPU-minutes."]}}